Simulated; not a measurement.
{"subject": "a clean grain boundary", "material": "Ir (fcc)", "boundary": "Σ27 (552)[1-10] symmetric tilt boundary", "method": "Plane-wave PAW DFT in our DFT code, at 0 K, without vibrations or spin–orbit coupling. The cell is a periodic bicrystal of 128 atoms, with two equivalent boundaries about 17 Å apart. r²SCAN relaxed its atoms (to 0.01 eV/Å, from a shaken start in place of the program's test for saddles) and its third vector, with the other two held at r²SCAN's bulk lattice. The boundary's energy is the bicrystal's excess over the perfect crystal, on the same k-points in the plane. The work of separation is the energy to part one boundary into two faces in the same repeat, so it has no plastic work and no larger reconstruction. The faces are as the cut leaves them, and may keep part of the boundary. r²SCAN relaxed the faces on a coarser mesh, and their energy is on the bicrystal's. The values in PBEsol and RPBE are single points on r²SCAN's structures, scaled evenly to each method's own bulk volume. The bicrystal's mesh has 64 k-points, a Gaussian smearing of 0.15 eV is extrapolated to none, and the smooth cutoff's middle is 570 eV in r²SCAN, 450 eV in PBEsol and 450 eV in RPBE. The search for lower electronic states was on for these energies.", "search": "Potentials only proposed the structures. 2,017 trials, many with annealing, varied the grains' slide and the boundary's number of atoms, in repeats of up to 2 coincidence cells. Most ran on the learned potential NEP89, and the learned potential PET-MAD ranked the best. The first two searches, which were independent, ended on the same energy. r²SCAN relaxed 3 candidates, and this is the lowest that ended soundly, or the simplest within 0.003 J/m² plus 0.7% of it. The cut is the weakest that the potential found among 90 flat and wavy ones, with the two weakest compared in r²SCAN.", "lab_check": "This sort missed its lab check, of clean boundaries in metals. The median of three of our higher-energy boundaries stood for a polycrystal. The energies were measured hot, and ours are at 0 K. Works of separation are unchecked.", "our_tests": "These are of samples from all our crystals. Of 62 boundaries searched again, about three times as long and from other seeds, 4 fell by 3 to 5% in energy and no other by over 1%. In 30, grains 1.7 times as thick changed the energy by 1.3% on average (at most 6.5%), and the excess volume by 0.03 Å (10% of its mean). Relaxing 13 again, with no symmetry and the program's own tolerances and test for saddles, left 12 within 0.5%, while one grain of the other transformed. On six, VASP's r²SCAN was within 3% of our DFT code's in the work of separation, and in the energy within 4%, or 0.003 J/m² for a twin of 0.02.", "geometry": {"relation": "The upper grain is the lower one turned by 180° about the boundary's normal.", "disorientation_deg": 31.6, "lower_grain's_directions": {"x": "[1-10]", "y": "[11-5]"}, "r²SCAN_lattice_constants_A": [3.845, 3.845, 3.845], "in_series": ["symmetric tilt about [1-10], at 148.4° (the tilt angle, which is 0° on (001))"]}, "boundary_energy_J_m2": {"r²SCAN": 1.491, "PBEsol": 1.638, "RPBE": 1.367}, "work_of_separation_J_m2": {"r²SCAN": 4.46, "PBEsol": 4.71, "RPBE": 3.59}, "agreement": "The methods agree on the sign of the boundary's energy, and span 18% of r²SCAN's value. The methods agree on the sign of the work of separation, and span 25% of r²SCAN's value.", "r²SCAN_plain_faces": {"about": "r²SCAN relaxed the perfect crystal's slab, 14 Å thick or more and in its smallest repeat, at the flat cut on this plane that the potential found weakest. Where the grains' planes differ, it's the mean of their two slabs. The work to those faces is the work of that cleaving less the boundary's energy.", "work_of_cleaving_the_perfect_crystal_J_m2": 5.84, "work_of_separation_to_those_faces_J_m2": 4.35}, "r²SCAN_form": {"about": "A bond joins atoms within 3.28 Å. An atom is disturbed if its nearest shells, of twelve or more atoms, lie, as a root mean square, over a tenth of the shortest bond from their places in either grain. A hole's radius is the distance from its middle to the nearest nucleus. Counts are for one boundary.", "excess_volume_A3_per_A2": 0.33, "repeat_in_coincidence_cells": 1, "repeat's_area_A2": 54.3, "the_boundary's_plane_is": "a glide plane", "disturbed_atoms_per_nm2": 36.8, "net_bonds_missing_per_nm2": 29.5, "bonds_cut_in_separation_per_nm2": 25.8, "shortest_distances_A": {"bicrystal": {"Ir–Ir": 2.49}, "bulk": {"Ir–Ir": 2.72}}, "roomiest_hole's_radius_A": {"bicrystal": 2.09, "bulk": 1.92}}, "r²SCAN_sites": {"about": "The 10 most disturbed of the boundary's unlike sites, and then the bulk's.", "columns": ["element", "height_over_the_boundary_A", "in_each_repeat", "bonds", "shortest_bond_A", "mean_bond_A", "voronoi_volume_A3", "bader_charge_e"], "rows": [["Ir", 1.69, 2, 10, 2.57, 2.68, 15.0, -0.04], ["Ir", 0.55, 2, 10, 2.58, 2.7, 15.4, -0.03], ["Ir", 0.44, 2, 9, 2.49, 2.69, 16.2, 0.0], ["Ir", 1.79, 2, 11, 2.7, 2.73, 15.5, -0.02], ["Ir", 2.62, 2, 10, 2.49, 2.69, 15.1, -0.03], ["Ir", 1.13, 2, 10, 2.58, 2.69, 15.5, -0.01], ["Ir", 0.45, 2, 11, 2.57, 2.66, 13.9, -0.01], ["Ir", 2.37, 2, 11, 2.68, 2.71, 15.2, 0.03], ["Ir", 3.44, 2, 11, 2.69, 2.72, 14.9, 0.02], ["Ir", 1.29, 2, 11, 2.66, 2.71, 15.0, 0.04], ["Ir", "bulk", null, 12, 2.72, 2.72, 14.2, 0.0]]}, "r²SCAN_other_forms": [{"repeat_in_coincidence_cells": 1, "boundary_energy_J_m2": 1.517, "excess_volume_A3_per_A2": 0.32}, {"repeat_in_coincidence_cells": 1, "boundary_energy_J_m2": 1.528, "excess_volume_A3_per_A2": 0.32}], "r²SCAN_structure": {"about": "The relaxed bicrystal, in Cartesian Å. One boundary lies at z = 17.07, and the other at about 0.", "cell": [[2.719, 0.0, 0.0], [0.0, 19.979, 0.0], [0.0, 0.0, 34.141]], "atoms": ["Ir 2.04 19.49 0.44", "Ir 0.68 11.64 0.45", "Ir 2.04 5.80 0.55", "Ir 2.04 13.83 1.13", "Ir 0.68 8.00 1.29", "Ir 2.04 2.08 1.69", "Ir 0.68 16.11 1.79", "Ir 2.04 10.15 2.22", "Ir 0.68 4.29 2.37", "Ir 2.04 18.29 2.62", "Ir 0.68 12.39 2.97", "Ir 2.04 6.50 3.13", "Ir 0.68 0.55 3.44", "Ir 2.04 14.63 3.69", "Ir 0.68 8.68 4.00", "Ir 2.04 2.80 4.21", "Ir 0.68 16.83 4.44", "Ir 2.04 10.92 4.80", "Ir 0.68 5.01 5.00", "Ir 2.04 19.05 5.23", "Ir 0.68 13.15 5.54", "Ir 2.04 7.21 5.81", "Ir 0.68 1.30 6.04", "Ir 2.04 15.36 6.30", "Ir 0.68 9.42 6.59", "Ir 2.04 3.53 6.84", "Ir 0.68 17.57 7.08", "Ir 2.04 11.66 7.38", "Ir 0.68 5.73 7.61", "Ir 2.04 19.79 7.86", "Ir 0.68 13.88 8.15", "Ir 2.04 7.95 8.44", "Ir 0.68 2.03 8.63", "Ir 2.04 16.08 8.92", "Ir 0.68 10.18 9.21", "Ir 2.04 4.26 9.46", "Ir 0.68 18.31 9.69", "Ir 2.04 12.40 9.99", "Ir 0.68 6.46 10.23", "Ir 2.04 0.57 10.48", "Ir 0.68 14.61 10.77", "Ir 2.04 8.69 11.03", "Ir 0.68 2.78 11.26", "Ir 2.04 16.82 11.53", "Ir 0.68 10.92 11.84", "Ir 2.04 4.98 12.07", "Ir 0.68 19.05 12.27", "Ir 2.04 13.13 12.63", "Ir 0.68 7.19 12.86", "Ir 2.04 1.31 13.07", "Ir 0.68 15.34 13.38", "Ir 2.04 9.44 13.63", "Ir 0.68 3.49 13.94", "Ir 2.04 17.58 14.10", "Ir 0.68 11.67 14.45", "Ir 2.04 5.70 14.70", "Ir 0.68 19.82 14.85", "Ir 2.04 13.85 15.28", "Ir 0.68 7.91 15.38", "Ir 2.04 1.99 15.79", "Ir 0.68 16.14 15.94", "Ir 0.68 4.18 16.52", "Ir 2.04 18.33 16.62", "Ir 0.68 10.48 16.63", "Ir 0.68 0.49 17.51", "Ir 2.04 8.34 17.52", "Ir 0.68 14.17 17.62", "Ir 0.68 6.15 18.20", "Ir 2.04 11.98 18.36", "Ir 0.68 17.90 18.76", "Ir 2.04 3.86 18.86", "Ir 0.68 9.83 19.29", "Ir 2.04 15.69 19.44", "Ir 0.68 1.68 19.69", "Ir 2.04 7.59 20.04", "Ir 0.68 13.48 20.20", "Ir 2.04 19.43 20.51", "Ir 0.68 5.35 20.76", "Ir 2.04 11.29 21.07", "Ir 0.68 17.18 21.28", "Ir 2.04 3.15 21.51", "Ir 0.68 9.06 21.87", "Ir 2.04 14.97 22.07", "Ir 0.68 0.93 22.30", "Ir 2.04 6.83 22.61", "Ir 0.68 12.77 22.88", "Ir 2.04 18.68 23.11", "Ir 0.68 4.62 23.37", "Ir 2.04 10.56 23.66", "Ir 0.68 16.45 23.91", "Ir 2.04 2.41 24.15", "Ir 0.68 8.32 24.45", "Ir 2.04 14.25 24.68", "Ir 0.68 0.19 24.93", "Ir 2.04 6.10 25.22", "Ir 0.68 12.02 25.51", "Ir 2.04 17.94 25.70", "Ir 0.68 3.89 25.99", "Ir 2.04 9.80 26.28", "Ir 0.68 15.72 26.53", "Ir 2.04 1.67 26.76", "Ir 0.68 7.58 27.06", "Ir 2.04 13.51 27.30", "Ir 0.68 19.41 27.55", "Ir 2.04 5.37 27.84", "Ir 0.68 11.29 28.10", "Ir 2.04 17.20 28.33", "Ir 0.68 3.16 28.60", "Ir 2.04 9.06 28.91", "Ir 0.68 15.00 29.14", "Ir 2.04 0.93 29.34", "Ir 0.68 6.84 29.70", "Ir 2.04 12.78 29.93", "Ir 0.68 18.67 30.14", "Ir 2.04 4.64 30.45", "Ir 0.68 10.54 30.70", "Ir 2.04 16.49 31.01", "Ir 0.68 2.40 31.17", "Ir 2.04 8.31 31.52", "Ir 0.68 14.28 31.77", "Ir 2.04 0.16 31.92", "Ir 0.68 6.12 32.35", "Ir 2.04 12.07 32.45", "Ir 0.68 17.99 32.86", "Ir 2.04 3.84 33.01", "Ir 2.04 15.79 33.59", "Ir 0.68 1.65 33.69", "Ir 2.04 9.50 33.70"]}, "run_times": ["search for the boundary's low forms, on the learned potential NEP89 (in LAMMPS) and the learned potential PET-MAD, 2 runs: 1,176 to 1,484 s each on 16 vCPUs (AMD EPYC).", "r²SCAN relaxation of the bulk, in our DFT code (1 atoms): 14 s on 16 vCPUs (AMD EPYC).", "r²SCAN relaxation of one form of the boundary, with single points of it and of the perfect crystal, in our DFT code, 3 runs (124 to 128 atoms): 725 to 1,343 s each on 16 vCPUs (AMD EPYC).", "r²SCAN single points of the bicrystal and the perfect crystal, in our DFT code, 3 runs (65 to 124 atoms): 127 to 212 s each on one H100.", "search for the weakest cut, on the learned potential PET-MAD (128 atoms): 162 s on 16 vCPUs (AMD EPYC).", "r²SCAN relaxation and single point of the cleaved cell, in our DFT code, 2 runs (128 atoms): 1,814 to 2,881 s each on 32 vCPUs (AMD EPYC).", "PBEsol relaxation of the bulk, in our DFT code (1 atoms): 16 s on 16 vCPUs (AMD EPYC).", "PBEsol single points of the bicrystal and the perfect crystal, in our DFT code (65 atoms): 51 s on one H100.", "PBEsol single point of the cleaved cell, in our DFT code (128 atoms): 1,171 s on 32 vCPUs (AMD EPYC).", "RPBE relaxation of the bulk, in our DFT code (1 atoms): 12 s on 16 vCPUs (AMD EPYC).", "RPBE single points of the bicrystal and the perfect crystal, in our DFT code (65 atoms): 63 s on one H100.", "RPBE single point of the cleaved cell, in our DFT code (128 atoms): 1,014 s on 32 vCPUs (Intel Xeon).", "search for the perfect crystal's weakest flat cut, on the learned potential PET-MAD (54 atoms): 38 s on 8 vCPUs (AMD EPYC).", "r²SCAN relaxation and single point of the cleaved cell, in our DFT code (54 atoms): 49 s on one H100."]}